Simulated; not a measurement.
{"material": "amorphous SiO₂/largely crystalline HfO₂ with an oxide layer of 75% Zr and 25% Sc", "family": "dipole layers between amorphous silica and largely crystalline hafnia", "design": {"dopant": "Zr", "codopant": "Sc", "share": 25}, "added_cations_1e14_per_cm2": {"Sc": 1.81, "Zr": 5.44}, "method": "Learned potentials made this structure. NEP89 quenched the two films, and PET-MAD relaxed them, and then, with every mass set to 25 u, melted the middle of the stack at 5000 K, held it at 3200 K for 4.5 ps, cooled it to 1400 K in 9 ps and then to 100 K, and relaxed it. r²SCAN at 500 eV (PAW, Γ point, dipole correction) then relaxed it for up to 12 steps, towards 0.12 eV/Å. Atoms tagged 0 stayed where the potentials put them, and those tagged 2 moved as one body. The undoped stacks' and crystalline oxides' values were calculated beforehand in the DFT code, with the same PAW files. A threshold shift is the vacuum step of a blank, which is the same stack with a layer of HfO₂, less this stack's.", "check_against_measurements": "This method missed its check: for six elements, differences between mean shifts were 0.32 V off, where 0.25 was allowed and predicting no change gives 0.44. That supports a large change's direction, and not its size. The other quantities are unchecked. Measured with Sc alone, in other stacks: −0.05 V for a whole film of its oxide, with fixed charge taken out (Adachi et al., ECS Transactions 11(4), 157, 2007). No measured shift was compared for Zr.", "limits": "There is no silicon channel, gate metal or fixed charge, and the layer was put at the interface by hand. The potentials have no explicit long-range electrostatics. PET-MAD's energies favour large dipoles more than r²SCAN's do, so it probably exaggerates differences between layers. The slab's free faces can set its gap. The melt's height is fixed by an assumed volume for each oxide, which the added thickness mostly repeats.", "note": "This is one small glass. Its step scatters from glass to glass by 0.6 to 1.2 V, depending on the layer, so only the mean of many is a prediction. A state's shares are as the DFT code divides it among the atoms, and another division would give other shares.", "zero_of_the_shifts": "The blank only adds HfO₂ to HfO₂, which should shift nothing, yet its vacuum step lies 0.26 ± 0.05 V from that of the stack with no layer, for an unknown cause. So the zero of these shifts is unsure by about that much, and those from the blank were mostly more negative than the measured ones. This layer's mean shift is negative from the blank and positive from the stack with no layer, so the calculation doesn't show which way it moves a threshold.", "threshold_shift_of_all_cells_V": {"mean": -0.095, "standard_error": 0.066, "cells": 127, "mean_from_the_stack_with_no_layer": 0.167}, "r2SCAN": {"vacuum_step_hafnia_less_silica_eV": -0.641, "slab_gap_eV": 4.216, "highest_filled_state_shares": {"O": 0.95, "Si": 0.01, "Hf": 0.02, "Zr": 0.02, "Sc": 0.0}, "lowest_empty_state_shares": {"O": 0.25, "Si": 0.02, "Hf": 0.05, "Zr": 0.05, "Sc": 0.64}, "threshold_shift_V": -0.903, "largest_force_left_eV_per_angstrom": 0.033, "dopants": {"Sc": {"effective_coordination_number": 4.62, "oxygen_bond_angstrom": 2.079, "share_of_its_oxygens_on_Si": 0.71, "share_of_its_oxygens_on_Hf": 0.43}, "Zr": {"effective_coordination_number": 5.14, "oxygen_bond_angstrom": 2.071, "share_of_its_oxygens_on_Si": 0.23, "share_of_its_oxygens_on_Hf": 0.69}}, "Si_O_Si_bridges": 42, "oxygens_on_one_Si": 12, "O_O_bonds": 0}, "structure_from_the_learned_potentials": {"cell_angstrom": [10.5, 10.5, 29.0], "elements": "O Si Si Si O O O Si O O O O O O O Si O O Si Si O O Si O O Si O O Si O Si O Si O Si O O O Si O O O O O Si Si O O O Si O O O O Si O O Si O O O O O Si O Si O Si Si Si O O O O O Hf O Hf O O Hf Hf Hf Hf Hf O O O Hf O O O O Hf O Hf O O O O O O O O O O O O O Hf O Hf Hf O Hf Hf O O O O Hf Hf O O O Hf O O Hf O Hf Hf Hf O O O Hf O O O O Hf O O O O O Zr Zr Zr O O O O Sc O O Sc O O O Zr Zr O O O Zr", "tags": "11101010011010101100010010001110100001111110111101101010100001010011101011112111111121212122222122121222122212212221111121112221112222112212212111111111111111111111111", "positions_angstrom": [[2.045, 6.784, 9.547], [7.799, 9.526, 10.091], [3.333, 6.33, 10.47], [6.634, 8.382, 7.412], [6.21, 7.226, 13.762], [3.826, 2.789, 8.727], [7.427, 0.418, 10.853], [9.465, 2.589, 8.18], [0.504, 2.255, 7.716], [9.433, 9.554, 9.91], [3.403, 4.702, 10.638], [0.215, 10.23, 7.674], [3.816, 9.781, 11.918], [9.564, 5.928, 5.992], [5.269, 0.847, 13.149], [0.152, 10.073, 6.038], [10.163, 3.919, 11.938], [7.718, 6.375, 10.001], [8.408, 1.641, 5.743], [4.251, 2.934, 7.187], [5.741, 6.997, 7.414], [1.509, 2.375, 16.265], [5.97, 5.375, 7.335], [7.142, 5.053, 6.271], [4.849, 6.643, 9.908], [5.689, 0.572, 6.005], [8.088, 7.968, 6.869], [10.138, 7.206, 8.303], [0.16, 10.167, 10.856], [4.655, 7.312, 16.375], [6.219, 5.74, 10.107], [8.391, 1.663, 7.378], [3.215, 3.124, 10.216], [6.766, 9.087, 8.854], [2.854, 0.858, 6.051], [1.548, 0.157, 5.379], [4.211, 0.313, 5.335], [1.139, 0.498, 9.87], [0.424, 6.514, 9.535], [7.677, 8.419, 11.336], [6.085, 5.32, 11.698], [5.824, 9.592, 15.039], [1.619, 2.915, 10.335], [4.683, 4.481, 6.888], [9.179, 10.041, 16.23], [2.601, 8.702, 12.364], [1.186, 9.186, 11.68], [9.531, 2.574, 9.797], [3.076, 2.492, 6.126], [6.796, 5.855, 13.092], [0.274, 4.926, 9.584], [6.43, 4.784, 8.771], [10.13, 7.078, 10.865], [9.149, 4.119, 7.783], [8.565, 7.021, 11.216], [2.651, 0.53, 7.661], [3.108, 7.237, 11.808], [9.586, 7.378, 6.77], [9.504, 0.503, 5.344], [8.792, 3.213, 5.344], [6.974, 1.133, 5.154], [3.901, 2.046, 11.216], [6.045, 9.573, 6.499], [3.844, 0.93, 12.408], [5.433, 1.809, 7.042], [8.686, 4.574, 6.29], [9.862, 0.56, 11.969], [8.254, 0.77, 12.285], [0.154, 3.585, 10.476], [1.196, 0.878, 8.295], [7.915, 2.15, 13.04], [10.424, 8.464, 5.872], [8.396, 5.165, 19.518], [3.318, 2.6, 18.279], [1.43, 2.651, 20.123], [6.536, 7.865, 15.88], [10.174, 1.27, 22.03], [3.112, 4.036, 19.728], [4.91, 7.927, 20.126], [6.711, 2.71, 18.18], [5.029, 1.361, 18.678], [10.227, 3.888, 19.674], [10.154, 9.231, 19.661], [6.689, 9.248, 19.726], [6.674, 5.049, 23.419], [1.344, 5.166, 19.942], [4.925, 9.001, 23.783], [4.975, 10.459, 20.166], [4.925, 7.633, 22.313], [3.138, 5.419, 18.174], [3.169, 3.799, 21.833], [6.673, 6.517, 22.024], [10.177, 3.798, 21.836], [10.173, 5.048, 23.422], [3.172, 1.27, 22.028], [8.37, 1.348, 18.392], [4.921, 3.752, 23.784], [1.426, 8.998, 23.785], [3.53, 0.128, 18.166], [10.173, 6.518, 22.029], [1.977, 10.349, 16.318], [1.426, 3.751, 23.796], [1.423, 0.941, 23.846], [8.423, 0.944, 23.844], [1.359, 10.408, 19.533], [8.42, 6.196, 23.843], [6.681, 3.797, 21.836], [4.925, 0.942, 23.838], [6.137, 5.156, 17.965], [4.924, 2.383, 22.312], [6.681, 9.046, 21.83], [1.796, 1.247, 17.978], [1.423, 7.633, 22.31], [1.422, 6.194, 23.843], [8.424, 7.635, 22.311], [10.474, 3.743, 16.286], [10.388, 5.128, 17.831], [7.655, 6.178, 16.289], [10.181, 2.479, 18.149], [1.42, 7.932, 20.175], [10.174, 10.295, 23.416], [3.179, 9.356, 19.767], [6.61, 0.148, 18.23], [6.601, 7.823, 18.132], [3.175, 6.518, 22.028], [6.676, 10.298, 23.415], [10.176, 9.047, 21.829], [8.427, 2.665, 20.135], [6.616, 4.089, 19.73], [8.353, 7.91, 20.098], [1.423, 2.386, 22.319], [8.426, 2.387, 22.317], [3.173, 10.294, 23.415], [8.429, 3.752, 23.794], [8.153, 0.828, 16.217], [10.256, 4.988, 14.79], [3.172, 5.047, 23.42], [6.677, 1.269, 22.025], [4.999, 2.679, 20.213], [4.925, 6.195, 23.846], [8.427, 9.001, 23.786], [4.763, 6.624, 18.496], [3.173, 9.046, 21.828], [4.873, 5.211, 20.063], [7.674, 10.18, 13.342], [9.873, 10.361, 17.726], [8.341, 8.676, 16.31], [9.146, 3.881, 13.628], [6.719, 4.12, 16.266], [2.838, 8.43, 16.023], [3.099, 8.03, 18.248], [8.511, 3.445, 16.13], [2.628, 8.651, 13.972], [10.142, 7.737, 18.284], [5.901, 9.325, 13.09], [1.573, 7.114, 16.391], [5.713, 2.561, 15.633], [6.678, 1.128, 14.755], [2.524, 1.129, 13.298], [10.278, 2.43, 14.463], [8.352, 6.185, 12.591], [1.425, 6.62, 18.425], [1.139, 0.975, 14.751], [8.491, 10.454, 19.887], [7.034, 4.644, 14.115], [10.195, 10.107, 14.994], [8.44, 6.67, 18.151]]}, "structure_after_r2SCAN": {"cell_angstrom": [10.5, 10.5, 29.0], "elements": "O Si Si Si O O O Si O O O O O O O Si O O Si Si O O Si O O Si O O Si O Si O Si O Si O O O Si O O O O O Si Si O O O Si O O O O Si O O Si O O O O O Si O Si O Si Si Si O O O O O Hf O Hf O O Hf Hf Hf Hf Hf O O O Hf O O O O Hf O Hf O O O O O O O O O O O O O Hf O Hf Hf O Hf Hf O O O O Hf Hf O O O Hf O O Hf O Hf Hf Hf O O O Hf O O O O Hf O O O O O Zr Zr Zr O O O O Sc O O Sc O O O Zr Zr O O O Zr", "tags": "11101010011010101100010010001110100001111110111101101010100001010011101011112111111121212122222122121222122212212221111121112221112222112212212111111111111111111111111", "positions_angstrom": [[2.041, 6.793, 9.496], [7.799, 9.528, 10.075], [3.326, 6.343, 10.422], [6.634, 8.382, 7.412], [6.151, 7.229, 13.672], [3.826, 2.789, 8.727], [7.408, 0.423, 10.807], [9.465, 2.589, 8.18], [0.504, 2.255, 7.716], [9.425, 9.555, 9.872], [3.398, 4.722, 10.599], [0.215, 10.23, 7.674], [3.757, 9.792, 11.776], [9.564, 5.928, 5.992], [5.203, 0.807, 13.082], [0.152, 10.073, 6.038], [10.134, 3.962, 11.9], [7.699, 6.402, 9.968], [8.408, 1.641, 5.743], [4.251, 2.934, 7.187], [5.741, 6.997, 7.414], [1.443, 2.365, 16.146], [5.97, 5.375, 7.335], [7.142, 5.053, 6.271], [4.838, 6.668, 9.859], [5.689, 0.572, 6.005], [8.088, 7.968, 6.869], [10.138, 7.206, 8.303], [0.135, 10.167, 10.83], [4.576, 7.29, 16.257], [6.203, 5.763, 10.074], [8.391, 1.663, 7.378], [3.208, 3.144, 10.203], [6.766, 9.087, 8.854], [2.854, 0.858, 6.051], [1.548, 0.157, 5.379], [4.211, 0.313, 5.335], [1.131, 0.505, 9.865], [0.428, 6.504, 9.521], [7.694, 8.425, 11.323], [6.047, 5.316, 11.638], [5.765, 9.581, 14.956], [1.618, 2.917, 10.344], [4.683, 4.481, 6.888], [9.115, 10.03, 16.109], [2.578, 8.709, 12.276], [1.141, 9.155, 11.625], [9.532, 2.573, 9.79], [3.076, 2.492, 6.126], [6.735, 5.856, 13.032], [0.295, 4.916, 9.542], [6.43, 4.784, 8.771], [10.121, 7.045, 10.851], [9.149, 4.119, 7.783], [8.556, 7.017, 11.194], [2.651, 0.53, 7.661], [3.099, 7.243, 11.755], [9.586, 7.378, 6.77], [9.504, 0.503, 5.344], [8.792, 3.213, 5.344], [6.974, 1.133, 5.154], [3.917, 2.072, 11.182], [6.045, 9.573, 6.499], [3.796, 0.914, 12.318], [5.433, 1.809, 7.042], [8.686, 4.574, 6.29], [9.83, 0.556, 11.94], [8.219, 0.776, 12.243], [0.154, 3.595, 10.461], [1.196, 0.878, 8.295], [7.854, 2.163, 12.962], [10.424, 8.464, 5.872], [8.305, 5.164, 19.382], [3.239, 2.597, 18.155], [1.341, 2.657, 19.981], [6.467, 7.856, 15.804], [10.086, 1.284, 21.889], [3.024, 4.041, 19.593], [4.825, 7.936, 19.986], [6.659, 2.712, 18.042], [4.951, 1.361, 18.54], [10.142, 3.892, 19.542], [10.082, 9.233, 19.528], [6.606, 9.249, 19.59], [6.586, 5.062, 23.277], [1.257, 5.173, 19.808], [4.837, 9.014, 23.642], [4.891, 10.472, 20.028], [4.837, 7.646, 22.171], [3.052, 5.413, 18.042], [3.081, 3.812, 21.691], [6.585, 6.53, 21.883], [10.089, 3.812, 21.694], [10.085, 5.061, 23.28], [3.083, 1.283, 21.886], [8.298, 1.34, 18.271], [4.833, 3.765, 23.642], [1.338, 9.011, 23.643], [3.461, 0.12, 18.025], [10.084, 6.531, 21.887], [1.9, 10.35, 16.191], [1.338, 3.764, 23.654], [1.335, 0.954, 23.704], [8.335, 0.958, 23.703], [1.283, 10.41, 19.398], [8.332, 6.209, 23.701], [6.592, 3.81, 21.694], [4.836, 0.956, 23.696], [6.035, 5.142, 17.842], [4.836, 2.396, 22.17], [6.593, 9.06, 21.688], [1.731, 1.24, 17.844], [1.335, 7.646, 22.169], [1.334, 6.208, 23.701], [8.336, 7.648, 22.169], [10.407, 3.729, 16.168], [10.296, 5.13, 17.705], [7.562, 6.163, 16.172], [10.09, 2.485, 18.012], [1.34, 7.938, 20.036], [10.086, 10.308, 23.274], [3.1, 9.361, 19.632], [6.532, 0.141, 18.1], [6.511, 7.82, 18.0], [3.087, 6.532, 21.887], [6.588, 10.311, 23.273], [10.088, 9.06, 21.687], [8.345, 2.667, 20.0], [6.527, 4.088, 19.599], [8.268, 7.906, 19.951], [1.335, 2.399, 22.178], [8.338, 2.4, 22.176], [3.085, 10.307, 23.273], [8.341, 3.766, 23.653], [8.084, 0.811, 16.102], [10.194, 5.003, 14.7], [3.084, 5.06, 23.278], [6.589, 1.282, 21.884], [4.925, 2.687, 20.066], [4.837, 6.208, 23.704], [8.339, 9.014, 23.644], [4.673, 6.616, 18.371], [3.085, 9.059, 21.686], [4.782, 5.224, 19.941], [7.621, 10.187, 13.288], [9.81, 10.357, 17.6], [8.289, 8.657, 16.206], [9.063, 3.901, 13.562], [6.638, 4.101, 16.161], [2.782, 8.428, 15.921], [3.014, 8.027, 18.12], [8.437, 3.442, 15.96], [2.629, 8.686, 13.876], [10.07, 7.74, 18.158], [5.855, 9.315, 13.02], [1.501, 7.119, 16.26], [5.618, 2.538, 15.55], [6.593, 1.112, 14.677], [2.453, 1.112, 13.167], [10.22, 2.436, 14.36], [8.303, 6.164, 12.552], [1.342, 6.619, 18.288], [1.071, 0.968, 14.629], [8.413, 10.45, 19.757], [6.936, 4.63, 14.032], [10.124, 10.107, 14.866], [8.38, 6.668, 18.029]]}, "run_times": ["melt and quench of 2 cells with the learned potential PET-MAD, 64 runs (167 atoms): 2,352 to 5,204 s each on 4 vCPUs (AMD EPYC, Intel Xeon).", "r²SCAN relaxation, 128 runs (167 atoms): 99 to 1,208 s each on 16 vCPUs (AMD EPYC, Intel Xeon).", "HSE06 single point, 4 runs (167 atoms): 460 to 646 s each on 16 vCPUs (AMD EPYC)."]}